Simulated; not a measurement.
{"formula": "Cu7AgAu4", "space_group": "C2/m", "property": "electric field gradients and quadrupole couplings", "method": {"name": "r²SCAN", "program": "dft", "known_error": "These runs use's own PAW data, which differ from the ground state's."}, "notes": ["The gradients are for atoms at rest. Vzz is the tensor's principal value of largest size. A coupling is the size of eQVzz/h, for the isotope's tabulated quadrupole moment Q (Stone, IAEA, INDC(NDS)-0833, 2021). A site's number counts its element's sites in the structure's order.", "Spin–orbit coupling is left out, which can move the gradients at and beside Au. In our tests it moved some heavy elements' by next to nothing, and Bi's in Bi₂Se₃ by over half."], "caution": "Some of these results are doubtful; see the notes after them.", "structure": {"cell": {"a": 16.986, "b": 3.918, "c": 5.382, "beta": 103.94}, "sites": [["Cu", "2a", 0, 0, 0], ["Cu", "4i", 0.2325, 0, 0.8411], ["Cu", "4i", 0.2989, 0, 0.4738], ["Cu", "4i", 0.4412, 0, 0.7251], ["Ag", "2c", 0, 0, 0.5], ["Au", "4i", 0.1544, 0, 0.2048], ["Au", "4i", 0.3984, 0, 0.1862]], "relaxed_in": "r²SCAN", "starting_structure": "a calculated one from the Alexandria database"}, "values": {"sites": {"Cu1": {"Vzz_1e21_V_per_m2": -1.6, "asymmetry": 0.18, "isotope": "63Cu", "quadrupole_coupling_size_MHz": 8.51, "highest_NQR_line_MHz": 4.28}, "Cu2": {"Vzz_1e21_V_per_m2": 1.45, "asymmetry": 0.58, "isotope": "63Cu", "quadrupole_coupling_size_MHz": 7.73, "highest_NQR_line_MHz": 4.07}, "Cu3": {"Vzz_1e21_V_per_m2": 0.49, "asymmetry": 0.48, "isotope": "63Cu", "quadrupole_coupling_size_MHz": 2.58, "highest_NQR_line_MHz": 1.34}, "Cu4": {"Vzz_1e21_V_per_m2": 1.09, "asymmetry": 0.59, "isotope": "63Cu", "quadrupole_coupling_size_MHz": 5.82, "highest_NQR_line_MHz": 3.08}, "Ag": {"Vzz_1e21_V_per_m2": 4.13, "asymmetry": 0.43}, "Au1": {"Vzz_1e21_V_per_m2": 8.92, "asymmetry": 0.94, "Vzz_axis": "at 78° to its shortest bond (to Cu)", "isotope": "197Au", "quadrupole_coupling_size_MHz": 118, "highest_NQR_line_MHz": 67.1}, "Au2": {"Vzz_1e21_V_per_m2": 6.95, "asymmetry": 0.44, "Vzz_axis": "along b", "isotope": "197Au", "quadrupole_coupling_size_MHz": 91.9, "highest_NQR_line_MHz": 47.4}}}, "ground_state": {"method": "r²SCAN", "program": "dft", "energy_above_hull_meV_per_atom": 90, "magnetic_order": "none"}, "notes_on_the_results": {"notes": ["By Löwdin's projections in the DFT code, Au1's d orbitals hold 9.75 electrons, and dxy + dx²−y² − (dxz + dyz)/2 − dz² is −0.02, with z along the axis of Vzz; Au2's d orbitals hold 9.78 electrons, and dxy + dx²−y² − (dxz + dyz)/2 − dz² is −0.02, with z along the axis of Vzz. These counts move charge from anions to cations, so they compare only between sites with like neighbours, and to about 0.03 electron. A positive imbalance makes Vzz more positive, but uneven p orbitals, which aren't counted, often outweigh it.", "The gradient at Au1 and Au2 is less sure than the known error says. Those of linear gold(I) were 11 to 38% too small, and those of square-planar gold(III) up to 1.9 mm/s off, most of all where the measured one is near zero.", "At Cu1, Cu2, Cu3, Cu4 and Ag, a coarser mesh of k-points may change the gradient by up to a quarter, or by 0.04 × 10²¹ V/m² where it is small.", "Where the asymmetry is near 1, Vzz's sign and axis say little."]}, "run_times": {"this_property": ["r²SCAN single point with electric field gradients (12 atoms, 1,152 k-points): 67 s on 16 vCPUs (Intel Xeon).", "r²SCAN single point with electric field gradients on a coarser k-mesh as a check (12 atoms, 560 k-points): 92 s on 4 vCPUs (Intel Xeon).", "r²SCAN single point (12 atoms, 560 k-points): 38 s on 16 vCPUs (Intel Xeon).", "Together these used 34 vCPU-minutes."]}}